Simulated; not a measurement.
{"formula": "KNa2PO2S2", "space_group": "C2", "property": "effective masses", "method": {"name": "r²SCAN without spin–orbit coupling or phonons, as the bare bands' conductivity masses, averaged over each edge's carriers at 300 K", "program": "The DFT code and BoltzTraP2 26.3.1", "known_error": "In our tests against HSE06 with spin–orbit coupling, r²SCAN's mean masses were 8% off for the electrons of 12 semiconductors and 13% off for the holes of nine, which were mostly too light."}, "notes": ["A carrier's mass is the harmonic mean over directions.", "The distance to the next band is the least at one k-point, among the states within 0.1 eV of the edge.", "Coordinates of k are in the reciprocal axes of the conventional cell.", "The remaining notes are on the crystal's structure and ground state.", "The gap in r²SCAN is typically 20 to 30% too narrow, by our tests."], "structure": {"cell": {"a": 9.637, "b": 6.057, "c": 6.29, "beta": 121.14}, "sites": [["K", "2a", 0, 0, 0], ["Na", "4c", 0.2405, 0.5529, 0.303], ["P", "2b", 0, 0.6183, 0.5], ["O", "4c", 0.1202, 0.7593, 0.4689], ["S", "4c", 0.1185, 0.4135, 0.8062]], "relaxed_in": "r²SCAN", "starting_structure": "a calculated one from the Open Quantum Materials Database"}, "values": {"electron_mass_mₑ": 0.42, "electron_masses_by_direction_mₑ": {"at 6° from the normal to the ab plane": 0.38, "along b": 0.42, "at 6° from a": 0.48}, "electron_density_of_states_mass_mₑ": 0.42, "effective_density_of_conduction_states_at_300_K_per_cm3": 6.7e+18, "conduction_bottom_at": "Γ", "distance_to_the_next_conduction_band_eV": 1.36, "hole_mass_mₑ": 2.9, "hole_masses_by_direction_mₑ": {"at 18° from the normal to the ab plane": 1.3, "along b": 5.8, "at 18° from a": 11}, "hole_density_of_states_mass_mₑ": 3.8, "effective_density_of_valence_states_at_300_K_per_cm3": 1.9e+20, "valence_top_at": "zone-boundary point k = (1, 0, 0)", "distance_to_the_next_valence_band_eV": 0.29}, "ground_state": {"method": "r²SCAN", "program": "dft", "energy_above_hull_meV_per_atom": 35, "magnetic_order": "none"}, "run_times": {"this_property": ["r²SCAN single point with band energies (8 atoms, 60 k-points, bands at 97 k-points): 23 s on 4 vCPUs (Intel Xeon).", "r²SCAN single point with band energies, 4 runs (8 atoms, 60 k-points): from 7 s (bands at 259 k-points) to 21 s (bands at 320 k-points) on 16 vCPUs, summing to 50 s.", "BoltzTraP2, band interpolation and Boltzmann transport (8 atoms, 3 bands, 616 irreducible k-points): 6 s on 4 vCPUs (Intel Xeon).", "Together these used 15 vCPU-minutes."]}}